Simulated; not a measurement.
{"formula": "Sr2MgSi2O7", "space_group": "P-42_1m", "property": "piezoelectric response", "method": {"name": "r²SCAN, from the Berry phases and stresses of strained cells, the Born charges and the vibrations at Γ, at 0 K", "program": "dft", "known_error": "In our tests of r²SCAN on three crystals like wurtzite, d₃₃ was 2 to 20% from the measured one, and a soft crystal's coefficients, or those whose electrons' and atoms' parts largely cancel, can be much further off."}, "notes": ["The coefficients are the independent ones of one domain, in Voigt's notation, with x along a and y in the plane of a and b. e is for a held strain, and d for a free crystal.", "The remaining notes are on the crystal's structure and ground state.", "The gap in r²SCAN is typically 20 to 30% too narrow, by our tests."], "caution": "The crystal's structure or ground state is in some doubt; see the notes after the results.", "values": {"largest_longitudinal_e_C_per_m2": 0.02, "largest_longitudinal_d_pC_per_N": 0.1, "largest_shear_d_pC_per_N": 2.6, "size_of_hydrostatic_d_pC_per_N": 0.0, "largest_longitudinal_g_mV_m_per_N": 1.0, "largest_thickness_coupling_k2_percent": 0.0, "largest_shear_thickness_coupling_k2_percent": 0.1, "largest_clamped_film_e31f_C_per_m2": 0.15, "largest_harvesting_figure_GPa": 0.4, "e_C_per_m2": {"e14": 0.05, "e36": -0.15}, "d_pC_per_N": {"d14": 1.1, "d36": -2.6}, "elastic_constants_GPa": {"C11": 162, "C12": 72.5, "C13": 59.2, "C33": 151, "C44": 43.7, "C66": 59.1}}, "structure": {"cell": {"a": 8.013, "c": 5.163}, "sites": [["Sr", "4e", 0.1653, 0.6653, 0.492], ["Mg", "2a", 0, 0, 0], ["Si", "4e", 0.3613, 0.8613, 0.0561], ["O", "2c", 0, 0.5, 0.8369], ["O", "4e", 0.3601, 0.8601, 0.7454], ["O", "8f", 0.0794, 0.1899, 0.8019]], "relaxed_in": "r²SCAN", "starting_structure": "a measured one from the Crystallography Open Database"}, "ground_state": {"method": "r²SCAN", "program": "dft", "energy_above_hull_meV_per_atom": 0, "magnetic_order": "none"}, "notes_on_the_results": {"notes": ["The longitudinal e is largest in size along (x, y, z) = (0.58, 0.58, 0.58), at −0.02 C/m². Of that, +0.04 comes from the electrons with the atoms held, and −0.06 from the atoms' shifts, to which the vibration at 924 cm⁻¹ (57% O and 43% Si, by kinetic energy) gives −0.15.", "A plate's most nearly longitudinal thickness vibration has a coupling k² of under 0.1%, however the plate is cut. A shear thickness vibration's k² is up to 0.1%, with the normal along (x, y, z) = (0.54, 0.54, 0.65). Its motion is along (x, y, z) = (−0.42, −0.42, 0.81), with an e of 0.05 C/m² in size and a stiffness at zero field of 51.4 GPa. The static permittivity along that normal is 7.7.", "In a film that its substrate holds in the plane, the transverse coefficient e₃₁,f, which is the charge on its faces for a stretch in the plane, is up to 0.15 C/m² in size, with the film's normal along c. With that normal, e₃₁,f is −0.15 C/m² for a stretch along (x, y, z) = (0.71, 0.71, 0.00), against +0.15 for one across that. Of the −0.15, +0.04 comes from the electrons with the atoms held, and −0.19 from the atoms' shifts, to which the vibration at 994 cm⁻¹ (53% O and 47% Si, by kinetic energy) gives −0.10. The harvesting figure e₃₁,f²/ε is up to 0.4 GPa, with the normal along c, where the film's relative permittivity is 6.7.", "In size, the largest longitudinal d is 0.1 pC/N, along (x, y, z) = (0.58, 0.58, 0.58). The largest voltage coefficient g of a plate with electrodes on its faces, which is d over the free crystal's permittivity, both along its normal, is 1.0 mV m/N, along (x, y, z) = (0.56, 0.56, 0.61). The largest shear coefficient of any cut is 2.6 pC/N in size, with the field along c, and the shear in the plane normal to the field. The crystal isn't polar, so an equal pressure on all sides gives no polarisation.", "The remaining notes are on the crystal's structure and ground state.", "Learned potentials relaxed some other structures of this formula and put them higher, and DFT didn't calculate them, so one may still be lower."]}, "run_times": {"this_property": ["r²SCAN DFPT Γ-point phonons, permittivity and Born charges with their ground state (24 atoms, 24 k-points, further k-points of its own for the field's response): 62 s on 16 vCPUs (AMD EPYC).", "r²SCAN single point with Berry-phase polarisation, 5 runs (24 atoms, 45 k-points): 37 to 63 s each on 4 vCPUs (AMD EPYC), summing to 4.2 min.", "Together these used 34 vCPU-minutes."]}}